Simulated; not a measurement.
{"formula": "CuAuF6", "space_group": "P2_1/c", "property": "band gap", "method": {"name": "HSE06, without phonons or spin–orbit coupling, but for the values that name the coupling", "program": "dft", "known_error": "In our tests on 44 magnetic insulators of 3d metals, HSE06 missed the measured gap, mostly an edge of absorption, by 0.7 eV on average, and was usually too wide."}, "notes": ["The least direct gap is taken within one spin.", "HSE06's band edges were sought on its k-mesh, at points where the ground state's bands lie at or near their edges, and where its own levels pointed to a narrower gap. So a place that symmetry doesn't fix is usually taken from those bands, and is only rough.", "HSE06 can hold up moments and open a false gap in a compound of more than divalent copper that is really a metal.", "That is with the moments along c, and is only an estimate, since a magnet's band edges may be other states in the two methods.", "Coordinates of k are in the reciprocal axes of the conventional cell.", "The remaining notes are on the crystal's structure and ground state.", "r²SCAN can choose the wrong magnetic order, or give one to a crystal that really has none."], "structure": {"cell": {"a": 5.206, "b": 5.466, "c": 9.181, "beta": 124.49}, "sites": [["Cu", "2a", 0, 0, 0], ["Au", "2d", 0.5, 0, 0.5], ["F", "4e", 0.1308, 0.0236, 0.2406], ["F", "4e", 0.2358, 0.7067, 0.0544], ["F", "4e", 0.3533, 0.1871, 0.0541]], "relaxed_in": "r²SCAN", "starting_structure": "a calculated one from the Alexandria database"}, "values": {"band_gap_eV": 1.17, "gap_type": "indirect", "valence_top_at": "zone-boundary point k = (0.5, 0, 0)", "conduction_bottom_at": "near k = (0.04, 0.01, 0.24)", "least_direct_gap_eV": 1.41, "least_direct_gap_at": "zone-boundary point k = (0.5, 0, 0)", "band_gap_with_spin_orbit_eV": 1.1}, "ground_state": {"method": "r²SCAN", "program": "dft", "energy_above_hull_meV_per_atom": 44, "band_gap_eV": 0.25, "band_gap_with_spin_orbit_eV": 0.18, "magnetic_order": "ferrimagnetic"}, "notes_on_the_results": {"notes": ["Both edges belong to the spin of the negative moments.", "The gap with spin–orbit coupling is HSE06's, less the 0.07 eV that the coupling takes from the gap in r²SCAN on this structure.", "The coupling changes the ground state's gap by at most a third, and on average narrows its direct gaps by under a third of the least one, so the bands are taken not to be inverted by it."]}, "run_times": {"this_property": ["HSE06 single point with band energies (16 atoms, 36 k-points, bands at 11 k-points, spin-polarised): 42 s on 16 vCPUs (AMD EPYC)."]}}